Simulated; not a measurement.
{"formula": "ScInTe3", "space_group": "Cmc2_1", "property": "point defect", "of": {"defect": "interstitial Te"}, "method": {"name": "HSE06 supercell at one k-point, with the atoms held where r²SCAN+rVV10 left them after a search in PBEsol, and corrected for its size", "program": "VASP 6.6.1, with our DFT code for the band gap and the permittivities, and pydefect 0.10.1 for the correction", "known_error": "This sort of defect wasn't checked systematically, but donors' levels deeper than 0.1 eV were 0.3 eV from measured ones on average, and anion vacancies' 0.5 eV."}, "notes": ["Charges from +4 to −2 were calculated, in a supercell of 50 atoms whose images lie 11.1 Å apart. There, at one mean-value k-point, away from Γ, VASP relaxed 26 defect structures with PBEsol, and then, with r²SCAN+rVV10, the best at each charge that the defect held. A relaxation stops, often at its first step in the second functional, once it is predicted to gain under 4 meV more in the first or 8 meV in the second, and that gain is counted. One that runs out of steps may have up to 50 meV left. The size correction (after Kumagai and Oba) uses a static permittivity of 9.3 to 18.2 by axis.", "Each charge's spin was chosen at a k-point that splits degenerate levels, and in PBEsol unless another came close there, so a higher one may be the true one. Only its likeliest places were calculated, so a lower one may have been missed. Only the nearest neighbours are listed, so longer bonds may be left out.", "The remaining notes are on the crystal's structure and ground state.", "Without spin–orbit coupling, a narrow gap in r²SCAN+rVV10 of a compound of Sb, Te, Hg or Tl can be too wide as well as too narrow.", "With spin–orbit coupling a gap in r²SCAN+rVV10 is usually too narrow, so it needn't be nearer the real one than the gap without."], "caution": "Some of these results are doubtful; see the notes after them.", "structure": {"cell": {"a": 4.281, "b": 21.829, "c": 7.065}, "sites": [["Sc", "4a", 0, 0.1675, 0], ["In", "4a", 0, 0.3809, 0.0804], ["Te", "4a", 0, 0.0582, 0.7542], ["Te", "4a", 0, 0.2683, 0.2816], ["Te", "4a", 0, 0.3964, 0.695]], "relaxed_in": "r²SCAN+rVV10", "starting_structure": "a calculated one from the Alexandria database"}, "values": {"host_band_gap_eV": 1.16, "stable_charges": [2, 1, 0, -1], "transition_levels": [{"charges": "+2/+1", "above_valence_band_eV": 0.04, "below_conduction_band_eV": 1.12}, {"charges": "+1/0", "above_valence_band_eV": 0.12, "below_conduction_band_eV": 1.04}, {"charges": "0/-1", "above_valence_band_eV": 1.01, "below_conduction_band_eV": 0.15}]}, "ground_state": {"method": "r²SCAN+rVV10", "program": "our DFT code", "energy_above_hull_meV_per_atom": 18, "magnetic_order": "none"}, "notes_on_the_results": {"notes": ["VASP then ran HSE06 on seven of the defect's structures and on the perfect cell, with the atoms held. Those are the states that were stable in r²SCAN or might become so, and the hybrid hasn't tested any other charge. The valence-band top is the perfect cell's highest level, moved by r²SCAN's step from its k-point to the true top, and the gap of 1.2 eV is HSE06's by our DFT code. These values leave out spin–orbit coupling, which narrows the ground state's gap by 0.27 eV.", "As the Fermi level rises through the gap, the defect's charge goes from +2 to +1, then 0, then −1. (+2/+1) lies 0.04 eV above the valence-band top and 1.12 eV below the conduction-band bottom. (+1/0) lies 0.12 eV above the valence-band top and 1.04 eV below the conduction-band bottom. (0/−1) lies 1.01 eV above the valence-band top and 0.15 eV below the conduction-band bottom.", "Counting from the valence-band top, the study from r²SCAN+rVV10's energies, in the same gap, has (+1/0) at 0.14 eV; (0/−2) at 1.01 eV.", "At a charge of −1, with one unpaired electron and 56% of the atoms' spin on two Te and one Sc, it has 1 In at 2.80 Å, 2 Te at 2.91 to 3.28 Å and 2 Sc at 2.92 to 2.96 Å, and one Te atom has moved 1.1 Å away from it. At a charge of 0, it has 2 Te at 2.75 to 2.96 Å and 1 Sc at 2.77 Å, and one Te atom has moved 1.2 Å away from it. At a charge of +1, with one unpaired electron and 43% of the atoms' spin on one Te, it has 3 Te at 2.76 to 3.26 Å and 1 Sc at 2.87 Å, and one Te atom has moved 1.2 Å away from it. At a charge of +2, it has 6 Te at 2.91 to 3.50 Å and 1 In at 3.32 Å.", "At a charge of −2 at least one starting structure didn't settle, or rearranged the whole cell, and is left out. That near the valence-band top, and at so high a charge, (+2/+1) may not lie in the gap at all, given the error of the correction for the cell's size. Not every starting structure settled in the search for a distortion that traps a hole at a charge of −2, so a lower state at a charge of −1 may have been missed.", "The charge +1 is stable by only 0.04 eV, which is within this method's error, so it may not be stable at all."]}, "run_times": {"this_property": ["Our DFT code, r²SCAN single point, 2 runs (10 atoms): 9 s (36 k-points) and 17 s (120 k-points) on 4 vCPUs (AMD EPYC 9R45).", "Our DFT code, r²SCAN single point with band energies (10 atoms, 60 k-points, bands at 103 k-points): 14 s on 16 vCPUs (AMD EPYC).", "Our DFT code, r²SCAN single point with band energies, 2 runs (10 atoms): 17 s (60 k-points, bands at 16 k-points) and 19 s (80 k-points, bands at 4 k-points) on 4 vCPUs.", "Our DFT code, HSE06 single point (10 atoms, 80 k-points): 1.8 min on 32 vCPUs (AMD EPYC).", "Our DFT code, r²SCAN DFPT Γ-point phonons, permittivity and Born charges with their ground state (10 atoms, 60 k-points, 240-point k-mesh for the density and further k-points of its own for the field's response): 16 min on 4 vCPUs (Intel Xeon Platinum 8488C).", "pydefect, finite-size charge corrections, 32 runs: 2 to 3 s each on 4 vCPUs, summing to 75 s.", "Its runs, timed or not, include those on the perfect crystal, and the semilocal search for the defect's structures."]}}